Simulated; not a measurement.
{"formula": "Ca3Al2TiO8", "space_group": "P2_1", "property": "refractive index and optical absorption", "method": {"name": "r²SCAN by independent particles, moved to HSE06's gap, without excitons, local fields, phonons or spin–orbit coupling", "program": "dft", "known_error": "In our tests on 54 crystals with direct gaps over 1.2 eV, it missed the refractive index measured below the gap by 3% on average, while Abbe numbers were about a quarter too high, and absorption near the edge was often only half the measured."}, "notes": ["The onsets share the error of HSE06's gap. In our tests on 35 oxides of early transition metals to which it gave over 4 eV, HSE06's gap was always wider than the measured one, mostly an edge of absorption, by 1.0 eV on average.", "Coordinates of k are in the reciprocal axes of the conventional cell.", "The remaining notes are on the crystal's structure and ground state.", "In a wide-gap oxide of Ti, V, Nb, Ta, Mo or W, the gap in r²SCAN is typically 0 to 15% below the measured edge of absorption, by our tests."], "values": {"refractive_index_at_long_wavelengths": 1.9, "electronic_permittivity": 3.6, "refractive_index_at_589_nm": 1.93, "refractive_index_at_589_nm_by_polarisation": {"at 15° from c": 1.91, "along b": 1.94, "at 14° from a": 1.95}, "birefringence_at_long_wavelengths": 0.031, "birefringence_at_589_nm": 0.034, "abbe_number": 35, "onset_of_direct_absorption_at_1_per_μm_eV": 5.07, "onset_above_band_gap_eV": 0.28, "onset_of_direct_absorption_at_10_per_μm_eV": 5.36, "direct_absorption_at_589_nm_per_μm": 0, "efficiency_of_an_ideal_solar_cell_0.5_μm_thick_by_direct_absorption_percent": 0.0}, "structure": {"cell": {"a": 5.45, "b": 5.316, "c": 10.895, "beta": 90.22}, "sites": [["Ca", "2a", 0.2199, 0, 0.1863], ["Ca", "2a", 0.2231, 0.9976, 0.8121], ["Ca", "2a", 0.2353, 0.9877, 0.5005], ["Al", "2a", 0.2563, 0.4907, 0.6747], ["Al", "2a", 0.3246, 0.5387, 0.9977], ["Ti", "2a", 0.2635, 0.4908, 0.3354], ["O", "2a", 0.0044, 0.7366, 0.6545], ["O", "2a", 0.0055, 0.2424, 0.6549], ["O", "2a", 0.1797, 0.4706, 0.136], ["O", "2a", 0.1909, 0.4778, 0.8548], ["O", "2a", 0.3163, 0.4895, 0.5028], ["O", "2a", 0.3925, 0.8693, 0.0002], ["O", "2a", 0.495, 0.7407, 0.6966], ["O", "2a", 0.4967, 0.7466, 0.3029]], "relaxed_in": "r²SCAN", "starting_structure": "a guess, made by putting other elements into another crystal's structure, and relaxing or resizing it with learned potentials"}, "ground_state": {"method": "r²SCAN", "program": "dft", "energy_above_hull_meV_per_atom": 0, "magnetic_order": "none"}, "notes_on_the_results": {"notes": ["Every transition is moved up by 1.24 eV, which makes the least direct gap 4.79 eV, as in HSE06. That is also its band gap.", "The transition across r²SCAN's least direct gap, at the zone-boundary point k = (0, 0, 0.5), is weak: its Kane energy 2|p|²/m is 0.03 eV, as a mean over polarisations. The first transition at that point whose mean Kane energy is 1 eV or more lies 1.34 eV higher.", "Some polarisation reaches 1 per μm at 4.97 eV, and at 5.34 eV all of them do, a spread of 0.37 eV. The first polarisation lies along b and the last at 16° from c, 90° apart.", "Up to 12 eV, the mean ε₂, smoothed, has peaks of 4.2 at 5.9 eV and 5.1 at 10.0 eV."]}, "run_times": {"this_property": ["HSE06 single point with band energies (28 atoms, 18 k-points, bands at 7 k-points): 40 s on 16 vCPUs (AMD EPYC).", "r²SCAN single point with independent-particle optics, 2 runs (28 atoms, 48 k-points): 57 s (1 k-point for the optics, 85 empty bands) and 14 min (114 empty bands) on 4 vCPUs (AMD EPYC).", "Together these used 72 vCPU-minutes."]}}